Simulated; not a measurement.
{"step": "cyclo[C(CH2CH3)(O)CHCHCHCHCH]* → cyclo[C(CH2CH3)(O)CCHCHCHCH]* + H*", "face": "Mo(321)", "about": "Part of a network of reactions for the thermal atomic layer deposition of Mo on itself. The slab was cut from the crystal at rev-vdW-DF2's lattice (a = 3.149 Å), and is 8.2 Å thick, with its lowest 45% of atoms held. It has narrow (110) terraces, between close-packed steps. In rev-vdW-DF2's tests of this slab with Cl, CO and an adatom, a finer k-mesh than the energies' moved an energy of adsorption by up to 0.02 eV (0.9%), a wider cell (where the site was the same) by 0.010 eV (0.5%), and more held layers by 0.007 eV (0.4%), where the percentages are of those energies' mean size.", "method": "Plane-wave PAW DFT in our DFT code. rev-vdW-DF2 made the structures and vibrations, from starts that learned potentials proposed, and r²SCAN+rVV10, optB88-vdW and RPBE are single points on those structures. optB88-vdW is close kin to rev-vdW-DF2, so their agreement shows little, and RPBE has no dispersion, so it binds large fragments too weakly. A star marks what is adsorbed. Each fragment is alone in its cell on a clean face, where a film that grows is crowded and rough. Energies are electronic, with no zero-point energy unless they say so. The slab is Mo66, with its lowest 30 atoms held, in a cell of 1.11 nm² by 27.5 Å, with a dipole correction. Its k-mesh is 2×2 shifted for structures and 3×3 for energies, which are extrapolated from a Gaussian smearing of 0.2 eV. Each energy had a search for lower electronic states. rev-vdW-DF2's also tested for a magnet, and the other methods have spin only where it found one. Wavenumbers are with the slab held still, so by the reduced mass the stretch of a bond to one of its atoms is too low, by up to about half where that atom is much the lighter. Reactants and products are each at their lowest found, and apart, from runs that aren't among those timed here. Atoms count as bonded within 1.22 times the sum of their covalent radii plus 0.1 Å, and hollows of different stacking aren't told apart.", "search": "The learned potential PET-MAD began 18 scans and 40 guesses with the bonds half made, and refined the lowest, which it also tried at 24 other places. Another learned potential climbed from 32 copies of the lowest tops. DFT tried 4 of the lowest paths, and a lower one may exist. Moves between sites and conformers are taken to be faster than the step. One calculator jumped between all these structures, which is the likely cause of any warning on its trajectory's energy.", "known_errors": ["Against 15 barriers of small molecules on Ru, Rh, Ir and NiAl, derived from measurements (three are those of functionals that match molecular beams, one of them RPBE), the mean absolute error was 0.41 eV (46% of the mean size) in rev-vdW-DF2, 0.50 (55%) in r²SCAN+rVV10, 0.35 (39%) in optB88-vdW and 0.16 (18%) in RPBE. On average rev-vdW-DF2 put the 7 from the gas 0.56 eV (77%) too low, the 5 splittings on the surface 0.29 eV (31%) too low and the 3 recombinations 0.28 eV (22%) too high. In rev-vdW-DF2, 29 differences between them of over 0.2 eV (0.87 on average) were 58% off, and 86% had the right sign. So rev-vdW-DF2 missed our pass mark (0.2 eV and 25%, with differences under 50% off and 85% right in sign). RPBE met it. Trends between faces are barely tested. No measured case had a halogen, a precursor or a large ligand, or was on Mo or a silicide.", "A random 162 steps were searched again on PET-MAD alone, about three times as hard and from another seed. In rev-vdW-DF2 its top was over 0.1 eV lower (about 14% of a typical barrier) in 24, and that much higher in 11. Only 10 of the lower ones were converged saddles that lead to the products, and those were at most 0.5 eV lower.", "As a test of the program alone, VASP made r²SCAN+rVV10 single points on the same structures for 1099 steps of smaller fragments without spin. Its barriers differed from our DFT code's by a mean 0.004 eV (0.6% of their mean size), and by at most 0.03."], "outcome": "The top is a saddle that was converged on DFT's forces, with a negative curvature along its mode. DFT relaxations from its two sides gave the structures before and after it. Those could stop at 0.05 eV/Å, so either may be a shelf and no true minimum.", "top_above_the_reactants_eV": {"rev-vdW-DF2": 0.88, "r²SCAN+rVV10": 0.94, "optB88-vdW": 0.92, "RPBE": 0.96, "range": "0.08 eV, 9% of their mean size (0.06 eV without RPBE)"}, "reaction_energy_eV": {"rev-vdW-DF2": -0.31, "r²SCAN+rVV10": -0.4, "optB88-vdW": -0.26, "RPBE": 0.07, "range": "0.47 eV, 181% of their mean size (0.14 eV without RPBE)", "signs": "differ, but only by RPBE's"}, "rates": {"about": "By transition-state theory, at kT/h over the highest in free energy of the top and the two sides, with no tunnelling, diffusion or count of equivalent paths. Where two fragments meet, a constant is per site, and is to be multiplied by both coverages. The adsorbate's atoms vibrate harmonically on a rigid slab, with imaginary modes and those under 50 cm⁻¹ raised to that, which understates the entropy of what is loosely bound.", "°C": [200, 300, 400], "forward": {"rev-vdW-DF2_zero_point_change_to_the_top_eV": -0.17, "rev-vdW-DF2_prefactor_over_the_top_at_300_°C_per_s": "8.0e+12", "log10_rate_constant_per_s": {"rev-vdW-DF2": [5.3, 6.7, 7.7], "r²SCAN+rVV10": [4.6, 6.1, 7.2], "optB88-vdW": [4.8, 6.3, 7.3], "RPBE": [4.5, 6.0, 7.1], "range": [0.8, 0.7, 0.6], "range_without_RPBE": [0.7, 0.6, 0.5]}}, "backward": {"rev-vdW-DF2_zero_point_change_to_the_top_eV": -0.06, "rev-vdW-DF2_prefactor_over_the_top_at_300_°C_per_s": "2.6e+13", "log10_rate_constant_per_s": {"rev-vdW-DF2": [1.3, 3.5, 5.0], "r²SCAN+rVV10": [-0.3, 2.1, 3.9], "optB88-vdW": [1.3, 3.5, 5.1], "RPBE": [4.5, 6.1, 7.3], "range": [4.8, 4.0, 3.4], "range_without_RPBE": [1.6, 1.4, 1.2]}}}, "in_rev-vdW-DF2": {"apart": {"cyclo[C(CH2CH3)(O)CHCHCHCHCH]*": "C to 1 Mo (×5); O to 2 Mo; C to 2 Mo", "cyclo[C(CH2CH3)(O)CCHCHCHCH]*": "O to 3 Mo; C to 3 Mo; C to 2 Mo (×2); C to 1 Mo (×2)", "H*": "H to 2 Mo"}, "along_the_path": {"before": {"eV_against_the_top_on_the_structures_mesh": -0.89, "parting_C10–H11_Å": 1.12, "bonded": "C to 1 Mo (×3); O to 2 Mo; C to 2 Mo (×3)"}, "top": {"eV_against_the_top_on_the_structures_mesh": 0.0, "parting_C10–H11_Å": 1.69, "bonded": "C to 1 Mo (×4); O to 2 Mo; C to 3 Mo; H to 1 Mo; C to 2 Mo"}, "after": {"eV_against_the_top_on_the_structures_mesh": -0.76, "parting_C10–H11_Å": 2.68, "bonded": "C to 1 Mo (×4); O to 2 Mo; C to 3 Mo; H to 3 Mo; C to 2 Mo"}}, "at_the_top": {"bonds_to_the_slab_Å": {"C8–Mo(s)": [2.41], "O9–Mo(s)": [2.09, 2.11], "C10–Mo(s)": [2.14, 2.47, 2.58], "H11–Mo(s)": [1.82], "C12–Mo(s)": [2.24], "C14–Mo(s)": [2.66], "C16–Mo(s)": [2.23], "C18–Mo(s)": [2.31, 2.51]}, "own_bonds_Å": {"C1–C5": 1.53, "C5–C8": 1.53, "C8–O9": 1.47, "C8–C10": 1.56, "C10–C12": 1.46, "C12–C14": 1.43, "C14–C16": 1.43, "C8–C18": 1.57, "C16–C18": 1.47}, "bader_charge_e": -1.8, "bader_charges_e": {"C1": 0.03, "C5": 0.07, "C8": 0.4, "O9": -1.07, "C10": -0.43, "C12": -0.2, "C14": -0.12, "C16": -0.21, "C18": -0.29}, "work_function_eV": {"clean": 4.45, "with_it": 3.96}, "d_band_centre_of_the_bonded_atoms_when_clean_eV": -0.17, "largest_move_of_a_slab_atom_Å": 0.21, "wavenumbers_cm-1": "1081i 57 87 112 152 169 200 235 263 281 359 386 409 453 485 499 512 552 559 595 647 663 723 749 810 828 847 895 924 940 959 1010 1047 1063 1086 1089 1130 1239 1260 1292 1300 1348 1361 1389 1415 1440 1446 1568 2937 2941 2977 2988 3002 3010 3012 3040 3064", "structure_Å": "C1 0.00 0.00 3.54; H2 -0.75 -0.58 2.98; H3 0.01 -0.37 4.58; H4 0.98 -0.21 3.10; C5 -0.31 1.50 3.52; H6 0.42 2.05 4.13; H7 -1.31 1.70 3.93; C8 -0.26 2.11 2.11; O9 1.12 2.02 1.61; C10 -1.27 1.47 1.12; H11 -1.42 -0.18 0.74; C12 -2.66 1.77 1.45; H13 -3.41 0.98 1.46; C14 -2.99 3.08 1.93; H15 -4.03 3.30 2.19; C16 -1.97 4.03 2.27; H17 -2.23 4.87 2.92; C18 -0.57 3.65 2.10; H19 0.15 4.22 2.70; Mo(s) 0.33 3.17 0.03; Mo(s) 2.23 1.11 0.08; Mo(s) -2.63 2.54 -0.65; Mo(s) -0.67 0.57 -0.73; Mo(s) -1.72 4.82 0.21"}}, "run_times": ["a search for a fragment's poses with the learned potential PET-MAD (85 atoms): 673 s on 16 vCPUs (AMD EPYC).", "a search for a step's saddles with the learned potential PET-MAD (85 atoms): 1,302 s on 16 vCPUs (AMD EPYC).", "rev-vdW-DF2 search for a saddle and its ends in our DFT code, with the learned potential PET-MAD choosing the steps, 2 runs (85 atoms): 321 to 702 s each on 16 vCPUs (AMD EPYC).", "rev-vdW-DF2 relaxation of a slab in our DFT code (66 atoms): 29 s on 16 vCPUs (AMD EPYC).", "rev-vdW-DF2 single point on a slab in our DFT code, with a search for lower electronic states, 3 runs (66 to 85 atoms): 27 to 1,103 s each on 16 vCPUs (AMD EPYC, Intel Xeon).", "r²SCAN+rVV10 single point on a slab in our DFT code, with a search for lower electronic states, 2 runs (66 to 85 atoms): 185 to 359 s each on 16 vCPUs (AMD EPYC, Intel Xeon).", "optB88-vdW single point on a slab in our DFT code, with a search for lower electronic states, 2 runs (66 to 85 atoms): 40 to 249 s each on 16 vCPUs (AMD EPYC, Intel Xeon).", "RPBE single point on a slab in our DFT code, with a search for lower electronic states, 2 runs (66 to 85 atoms): 35 to 163 s each on 16 vCPUs (AMD EPYC, Intel Xeon).", "searches for saddles and their ends with a learned potential, and not DFT (85 atoms): 20 s on one shared H100.", "rev-vdW-DF2 force constants of an adsorbate by finite differences in our DFT code, 4 runs (85 atoms): 617 to 1,087 s each on 16 vCPUs (AMD EPYC, Intel Xeon)."]}